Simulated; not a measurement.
{"formula": "Sc2P", "space_group": "Pnma", "property": "magnetic ground state among collinear orders", "method": {"name": "r²SCAN", "program": "dft", "known_error": "On metals with no moment on V to Ni or in an f shell in our tests, it told rightly whether a magnet has a net moment or is an antiferromagnet in 4 of 7, gave moments to 7 of 18 that have no magnetic order, and made weak magnets' moments several times too large. Its competing phases and elements may have used any of our builds. Put on one zero, their energies agreed within 0.13 meV per atom in nine of ten, but about one magnetic run in fifty ended in another state."}, "notes": ["The moments are spins alone, and a site's is that within a sphere whose radius is about 0.4 of its atom's shortest bond.", "A label such as Sc1 counts that element's sites, in the structure's order.", "The polarisation is averaged over about 0.1 eV."], "caution": "Some of these results are doubtful; see the notes after them.", "structure": {"cell": {"a": 7.03, "b": 3.846, "c": 8.276}, "sites": [["Sc", "4c", 0.0374, 0.25, 0.1616], ["Sc", "4c", 0.1338, 0.25, 0.5642], ["P", "4c", 0.2491, 0.25, 0.866]], "relaxed_in": "r²SCAN", "starting_structure": "a calculated one from the Open Quantum Materials Database"}, "values": {"magnetic_order": "ferromagnetic", "kind_of_order_is_decided_in_this_method": false, "net_moment_μB_per_formula_unit": 0.37, "magnetisation_T": 0.076, "site_moments_μB": {"Sc1": 0.07, "Sc2": 0.14}, "spin_polarisation_at_fermi_level_percent": 9, "list_of_orders": [{"order": "parallel spins", "energy_meV_per_magnetic_atom": 0}, {"order": "no moments", "energy_meV_per_magnetic_atom": 2.7}]}, "ground_state": {"method": "r²SCAN", "program": "dft", "energy_above_hull_meV_per_atom": 56}, "notes_on_the_results": {"notes": ["By their coarse meshes of k-points, the list's energies can be several meV off.", "Another structure of this formula, one built by analogy with a form of Sc₂Sb, in space group P4/nmm, lies 21 meV per atom below the crystal.", "The magnetic order is undecided, since the lowest states are too close to rank with confidence. One of them has no moments, and the values are for another. DFT often gives a metal weak moments that the real one lacks, so this one's may not be real.", "This is the lowest state found from nine collinear starts. The list's distances and energies, per Sc, are from rougher runs with fewer k-points, on the structure relaxed from parallel spins. With the two compared states relaxed and with the full k-points, the best other state lies 2.7 meV per Sc higher."]}}